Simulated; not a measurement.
{"material": "amorphous SiO₂/largely crystalline HfO₂ with an oxide layer of 75% Ta and 25% Sc", "family": "dipole layers between amorphous silica and largely crystalline hafnia", "design": {"dopant": "Sc", "codopant": "Ta", "share": 75}, "added_cations_1e14_per_cm2": {"Sc": 1.81, "Ta": 5.44}, "method": "Learned potentials made this structure. NEP89 quenched the two films, and PET-MAD relaxed them, and then, with every mass set to 25 u, melted the middle of the stack at 5000 K, held it at 3200 K for 4.5 ps, cooled it to 1400 K in 9 ps and then to 100 K, and relaxed it. r²SCAN at 500 eV (PAW, Γ point, dipole correction) then relaxed it for up to 12 steps, towards 0.12 eV/Å. Atoms tagged 0 stayed where the potentials put them, and those tagged 2 moved as one body. The undoped stacks' and crystalline oxides' values were calculated beforehand in the DFT code, with the same PAW files. A threshold shift is the vacuum step of a blank, which is the same stack with a layer of HfO₂, less this stack's.", "check_against_measurements": "This method missed its check: for six elements, differences between mean shifts were 0.32 V off, where 0.25 was allowed and predicting no change gives 0.44. That supports a large change's direction, and not its size. The other quantities are unchecked. Measured with Sc alone, in other stacks: −0.05 V for a whole film of its oxide, with fixed charge taken out (Adachi et al., ECS Transactions 11(4), 157, 2007).", "limits": "There is no silicon channel, gate metal or fixed charge, and the layer was put at the interface by hand. The potentials have no explicit long-range electrostatics. PET-MAD's energies favour large dipoles more than r²SCAN's do, so it probably exaggerates differences between layers. The slab's free faces can set its gap. The melt's height is fixed by an assumed volume for each oxide, which the added thickness mostly repeats.", "note": "This is one small glass. Its step scatters from glass to glass by 0.6 to 1.2 V, depending on the layer, so only the mean of many is a prediction. A state's shares are as the DFT code divides it among the atoms, and another division would give other shares.", "zero_of_the_shifts": "The blank only adds HfO₂ to HfO₂, which should shift nothing, yet its vacuum step lies 0.26 ± 0.05 V from that of the stack with no layer, for an unknown cause. So the zero of these shifts is unsure by about that much, and those from the blank were mostly more negative than the measured ones. This layer's mean shift is negative from the blank and positive from the stack with no layer, so the calculation doesn't show which way it moves a threshold.", "threshold_shift_of_all_cells_V": {"mean": -0.075, "standard_error": 0.071, "cells": 124, "mean_from_the_stack_with_no_layer": 0.193}, "r2SCAN": {"vacuum_step_hafnia_less_silica_eV": -2.14, "slab_gap_eV": 3.549, "highest_filled_state_shares": {"Si": 0.04, "O": 0.96, "Hf": 0.0, "Ta": 0.0, "Sc": 0.0}, "lowest_empty_state_shares": {"Si": 0.01, "O": 0.33, "Hf": 0.02, "Ta": 0.63, "Sc": 0.01}, "threshold_shift_V": 0.744, "largest_force_left_eV_per_angstrom": 0.091, "dopants": {"Sc": {"effective_coordination_number": 4.41, "oxygen_bond_angstrom": 2.052, "share_of_its_oxygens_on_Si": 0.56, "share_of_its_oxygens_on_Hf": 0.22}, "Ta": {"effective_coordination_number": 5.13, "oxygen_bond_angstrom": 1.945, "share_of_its_oxygens_on_Si": 0.32, "share_of_its_oxygens_on_Hf": 0.32}}, "Si_O_Si_bridges": 42, "oxygens_on_one_Si": 12, "O_O_bonds": 0}, "structure_from_the_learned_potentials": {"cell_angstrom": [10.5, 10.5, 29.0], "elements": "Si O O Si O O O O O O O O O O Si O O O O Si O Si O Si O O O Si O O Si O Si Si O O O O O Si O O Si Si Si Si Si O O O O O O Si Si O O O Si Si Si Si O O O O O O Si Si O O O O Hf O O Hf Hf O O Hf O O O O O Hf Hf O O Hf Hf O O Hf O O O O O Hf O O O Hf Hf Hf O O Hf O O O Hf O O O O O O O O Hf O Hf Hf Hf Hf O O O O O O O O Hf Hf Hf Hf O O O O O Ta O O O O O Ta O O Ta O O O O O Ta Sc O Ta O Sc Ta O O", "tags": "10011111001101001000000010101101100110010001010000011001001111001111100122122122222111111222112121112121222112121222112211221121211122121222111111111111111111111111111111", "positions_angstrom": [[5.952, 5.661, 9.679], [6.033, 1.217, 6.103], [3.886, 8.082, 8.419], [3.519, 5.282, 11.548], [0.631, 2.224, 11.341], [0.642, 6.964, 11.988], [9.699, 0.584, 9.901], [7.229, 4.773, 10.143], [4.447, 2.524, 7.829], [1.002, 2.716, 5.066], [2.667, 3.898, 11.644], [8.04, 3.81, 15.434], [8.086, 0.843, 7.788], [1.426, 8.07, 9.556], [3.244, 1.565, 8.359], [6.092, 9.52, 7.635], [0.367, 8.13, 14.418], [9.304, 9.105, 7.837], [6.905, 5.936, 5.831], [1.547, 9.244, 5.67], [5.449, 5.414, 8.082], [9.769, 4.477, 8.298], [0.288, 3.91, 7.198], [2.596, 6.413, 5.793], [7.602, 9.28, 14.939], [10.462, 9.365, 5.39], [9.402, 0.604, 12.628], [6.982, 0.121, 6.805], [3.771, 5.824, 13.056], [4.802, 5.016, 10.618], [2.14, 1.703, 5.681], [2.852, 5.052, 15.738], [6.522, 8.772, 10.709], [4.805, 9.402, 8.606], [7.857, 9.764, 5.736], [8.758, 3.208, 8.648], [2.877, 6.593, 10.869], [8.753, 5.523, 7.608], [1.642, 5.239, 5.194], [2.227, 2.376, 11.267], [5.622, 3.816, 5.93], [9.032, 7.354, 5.774], [8.516, 5.862, 6.044], [1.841, 3.993, 16.411], [4.952, 2.414, 6.278], [9.698, 1.455, 11.307], [9.152, 8.893, 6.202], [4.192, 6.049, 5.773], [2.104, 0.169, 5.129], [2.278, 7.878, 5.088], [9.487, 4.816, 5.183], [2.779, 2.038, 9.796], [2.185, 9.108, 11.922], [5.515, 5.344, 6.446], [2.284, 7.912, 8.17], [5.206, 9.548, 10.148], [2.138, 6.531, 7.348], [2.01, 1.713, 7.317], [8.739, 10.251, 8.891], [1.77, 7.737, 11.115], [10.155, 7.212, 13.233], [8.538, 3.848, 10.124], [3.814, 0.082, 8.197], [1.738, 9.137, 7.273], [9.921, 4.841, 9.897], [8.603, 2.707, 11.258], [6.312, 7.204, 10.204], [2.872, 1.243, 12.227], [2.552, 10.332, 12.97], [0.465, 4.179, 5.608], [3.65, 2.209, 5.331], [6.43, 9.248, 12.302], [7.3, 10.017, 23.868], [2.052, 3.006, 23.885], [7.658, 8.303, 19.826], [2.052, 10.01, 23.873], [4.496, 6.503, 23.934], [2.533, 8.246, 19.815], [5.925, 3.006, 22.394], [9.74, 3.01, 23.931], [7.3, 3.013, 23.861], [0.68, 10.011, 22.401], [9.741, 6.513, 23.925], [1.082, 1.29, 18.18], [8.753, 10.064, 20.042], [9.179, 8.328, 18.342], [3.514, 6.446, 20.112], [5.059, 2.966, 18.596], [7.678, 4.787, 19.83], [2.052, 6.513, 23.884], [4.496, 3.001, 23.929], [0.682, 3.012, 22.41], [2.485, 4.683, 19.828], [9.273, 4.811, 18.057], [10.065, 4.761, 22.116], [4.972, 10.071, 18.369], [2.088, 8.258, 21.922], [0.966, 10.002, 20.169], [6.193, 9.875, 20.146], [3.524, 2.946, 20.101], [7.337, 8.26, 21.916], [10.23, 6.631, 18.581], [10.063, 8.262, 22.11], [1.238, 8.172, 18.18], [2.091, 4.763, 21.928], [8.595, 8.261, 23.498], [3.344, 1.253, 23.507], [7.648, 1.28, 19.808], [0.989, 6.393, 20.143], [7.338, 4.768, 21.912], [2.426, 1.224, 19.778], [4.495, 10.003, 23.932], [6.244, 6.564, 20.273], [9.741, 10.011, 23.924], [8.591, 1.261, 23.495], [7.335, 1.262, 21.91], [5.455, 2.848, 16.56], [5.53, 9.641, 16.295], [10.064, 1.264, 22.111], [4.808, 1.254, 22.11], [3.514, 10.02, 20.004], [2.608, 9.674, 16.545], [4.814, 4.757, 22.119], [3.344, 8.253, 23.507], [6.254, 2.998, 20.283], [5.03, 6.392, 18.627], [8.592, 4.761, 23.499], [10.204, 10.106, 18.527], [5.926, 10.007, 22.399], [8.754, 6.51, 20.015], [8.786, 3.073, 19.985], [3.922, 4.704, 18.351], [2.088, 1.266, 21.922], [4.812, 8.255, 22.116], [9.098, 1.317, 18.23], [7.302, 6.512, 23.878], [9.725, 5.803, 13.975], [0.682, 6.512, 22.407], [5.931, 6.507, 22.404], [3.347, 4.754, 23.512], [10.254, 2.986, 18.584], [1.443, 4.31, 18.027], [3.836, 1.259, 18.249], [6.214, 1.262, 14.196], [4.003, 9.982, 13.675], [8.038, 6.652, 16.083], [6.328, 3.059, 15.038], [7.79, 9.426, 9.951], [0.94, 3.03, 20.228], [1.42, 0.095, 14.099], [6.33, 1.213, 18.37], [0.031, 9.875, 16.353], [1.369, 8.315, 16.137], [2.453, 2.564, 16.116], [6.408, 4.734, 18.366], [6.592, 7.957, 16.119], [6.557, 8.073, 18.097], [0.261, 3.917, 15.912], [8.993, 8.217, 12.839], [5.521, 7.768, 14.457], [5.433, 4.511, 14.417], [9.323, 5.263, 15.731], [9.49, 9.733, 14.02], [4.027, 8.188, 18.409], [5.846, 9.846, 14.016], [0.214, 6.553, 16.541], [1.675, 0.791, 16.049], [4.131, 6.172, 14.866], [5.25, 6.489, 16.504], [2.809, 7.499, 15.18]]}, "structure_after_r2SCAN": {"cell_angstrom": [10.5, 10.5, 29.0], "elements": "Si O O Si O O O O O O O O O O Si O O O O Si O Si O Si O O O Si O O Si O Si Si O O O O O Si O O Si Si Si Si Si O O O O O O Si Si O O O Si Si Si Si O O O O O O Si Si O O O O Hf O O Hf Hf O O Hf O O O O O Hf Hf O O Hf Hf O O Hf O O O O O Hf O O O Hf Hf Hf O O Hf O O O Hf O O O O O O O O Hf O Hf Hf Hf Hf O O O O O O O O Hf Hf Hf Hf O O O O O Ta O O O O O Ta O O Ta O O O O O Ta Sc O Ta O Sc Ta O O", "tags": "10011111001101001000000010101101100110010001010000011001001111001111100122122122222111111222112121112121222112121222112211221121211122121222111111111111111111111111111111", "positions_angstrom": [[6.012, 5.524, 9.644], [6.033, 1.217, 6.103], [3.886, 8.082, 8.419], [3.6, 5.014, 11.36], [0.69, 2.021, 11.482], [0.838, 6.576, 11.81], [9.701, 0.54, 9.904], [7.323, 4.72, 10.177], [4.447, 2.524, 7.829], [1.002, 2.716, 5.066], [2.757, 3.664, 11.689], [8.269, 3.297, 15.05], [8.086, 0.843, 7.788], [1.41, 7.954, 9.528], [3.244, 1.565, 8.359], [6.092, 9.52, 7.635], [0.541, 7.652, 14.198], [9.304, 9.105, 7.837], [6.905, 5.936, 5.831], [1.547, 9.244, 5.67], [5.449, 5.414, 8.082], [9.769, 4.477, 8.298], [0.288, 3.91, 7.198], [2.596, 6.413, 5.793], [7.842, 8.801, 14.783], [10.462, 9.365, 5.39], [9.398, 0.4, 12.615], [6.982, 0.121, 6.805], [3.945, 5.662, 12.795], [4.9, 4.699, 10.492], [2.14, 1.703, 5.681], [3.106, 4.525, 15.424], [6.555, 8.625, 10.628], [4.805, 9.402, 8.606], [7.857, 9.764, 5.736], [8.779, 3.184, 8.648], [2.958, 6.27, 10.57], [8.753, 5.523, 7.608], [1.642, 5.239, 5.194], [2.274, 2.159, 11.302], [5.622, 3.816, 5.93], [9.032, 7.354, 5.774], [8.516, 5.862, 6.044], [2.094, 3.453, 16.058], [4.952, 2.414, 6.278], [9.728, 1.326, 11.348], [9.152, 8.893, 6.202], [4.192, 6.049, 5.773], [2.104, 0.169, 5.129], [2.278, 7.878, 5.088], [9.487, 4.816, 5.183], [2.729, 1.967, 9.786], [2.411, 8.744, 11.796], [5.515, 5.344, 6.446], [2.284, 7.912, 8.17], [5.246, 9.47, 10.146], [2.138, 6.531, 7.348], [2.01, 1.713, 7.317], [8.732, 10.233, 8.88], [1.908, 7.43, 10.969], [10.297, 6.821, 12.989], [8.618, 3.775, 10.147], [3.814, 0.082, 8.197], [1.738, 9.137, 7.273], [9.976, 4.784, 9.901], [8.694, 2.635, 11.291], [6.299, 7.077, 10.134], [2.978, 0.94, 12.117], [2.704, 9.991, 12.805], [0.465, 4.179, 5.608], [3.65, 2.209, 5.331], [6.551, 8.911, 12.238], [7.612, 9.346, 23.519], [2.364, 2.335, 23.536], [7.946, 7.662, 19.483], [2.364, 9.339, 23.524], [4.807, 5.832, 23.586], [2.822, 7.596, 19.478], [6.236, 2.335, 22.045], [10.051, 2.339, 23.582], [7.611, 2.342, 23.513], [0.991, 9.34, 22.053], [10.053, 5.842, 23.576], [1.33, 0.684, 17.882], [9.028, 9.424, 19.719], [9.464, 7.676, 18.029], [3.799, 5.792, 19.783], [5.318, 2.319, 18.248], [7.961, 4.139, 19.476], [2.364, 5.842, 23.535], [4.807, 2.33, 23.58], [0.993, 2.341, 22.062], [2.754, 4.041, 19.478], [9.519, 4.157, 17.711], [10.376, 4.09, 21.767], [5.23, 9.425, 18.044], [2.4, 7.587, 21.573], [1.266, 9.343, 19.831], [6.486, 9.252, 19.826], [3.806, 2.305, 19.761], [7.648, 7.589, 21.568], [10.506, 5.962, 18.254], [10.375, 7.591, 21.761], [1.498, 7.501, 17.878], [2.403, 4.092, 21.58], [8.906, 7.59, 23.15], [3.656, 0.582, 23.158], [7.899, 0.629, 19.452], [1.272, 5.724, 19.812], [7.65, 4.097, 21.564], [2.713, 0.587, 19.436], [4.807, 9.332, 23.583], [6.541, 5.927, 19.911], [10.053, 9.34, 23.576], [8.903, 0.59, 23.147], [7.647, 0.59, 21.561], [5.72, 2.357, 16.22], [5.682, 9.114, 15.966], [10.375, 0.593, 21.763], [5.12, 0.583, 21.761], [3.8, 9.379, 19.658], [2.801, 9.126, 16.34], [5.125, 4.086, 21.77], [3.656, 7.582, 23.158], [6.54, 2.332, 19.926], [5.292, 5.734, 18.294], [8.903, 4.09, 23.15], [10.459, 9.474, 18.227], [6.238, 9.336, 22.05], [9.041, 5.855, 19.677], [9.066, 2.425, 19.674], [4.174, 4.064, 18.006], [2.4, 0.595, 21.573], [5.124, 7.584, 21.768], [9.351, 0.686, 17.906], [7.613, 5.841, 23.529], [9.848, 5.367, 13.622], [0.994, 5.84, 22.058], [6.242, 5.836, 22.055], [3.659, 4.083, 23.163], [10.503, 2.351, 18.274], [1.66, 3.73, 17.676], [4.09, 0.631, 17.897], [6.413, 0.818, 13.941], [4.124, 9.661, 13.573], [8.298, 6.088, 15.792], [6.531, 2.616, 14.676], [7.8, 9.354, 9.905], [1.23, 2.391, 19.888], [1.506, -0.343, 13.884], [6.586, 0.567, 18.002], [0.246, 9.33, 16.11], [1.578, 7.753, 15.869], [2.71, 2.019, 15.814], [6.667, 4.092, 18.04], [6.913, 7.388, 15.804], [6.817, 7.589, 17.762], [0.547, 3.406, 15.463], [9.204, 7.901, 12.596], [5.771, 7.247, 14.212], [5.578, 4.044, 14.044], [9.59, 4.694, 15.349], [9.693, 9.372, 13.836], [4.29, 7.534, 18.077], [5.949, 9.45, 13.956], [0.441, 5.961, 16.202], [1.913, 0.249, 15.828], [4.393, 5.689, 14.601], [5.554, 5.909, 16.221], [3.057, 6.992, 14.999]]}, "run_times": ["melt and quench of 2 cells with the learned potential PET-MAD, 64 runs (170 atoms): 2,195 to 5,505 s each on 4 vCPUs (AMD EPYC, Intel Xeon).", "r²SCAN relaxation, 126 runs (170 atoms): 146 to 971 s each on 16 vCPUs (AMD EPYC, Intel Xeon).", "HSE06 single point, 4 runs (170 atoms): 446 to 531 s each on 16 vCPUs (AMD EPYC)."]}